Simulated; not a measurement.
{"formula": "NiCoP4O12", "space_group": "C2/c", "property": "orbital make-up of the electronic states", "method": {"name": "r²SCAN+U (U = 2.4 eV on Ni and 2.3 eV on Co), with Löwdin's projections of the states", "program": "our DFT code", "known_error": "In our tests on eleven compounds of Cr to Ni, VASP's U, which acts on other orbitals than our DFT code's, gave the d states 1 to 9 points more of the valence edge, in one made the lowest empty state another band's, and moved the d states' centre up by up to 0.4 eV and the anion's p down by up to 0.6 in the five where those were compared, while another choice of orbitals often changes a share by 10 to 60% of itself."}, "notes": ["Our DFT code projects the states on free atoms' orbitals, made orthogonal by Löwdin's method, and our own script averages over energy, so counts and shares are approximate.", "A shell's centre is the mean energy of the middle 80% of its filled states, over all its element's atoms, and its marks are the means around their 10% and 90% points. Its count includes its share of the bonds, so a formally empty shell has one too.", "Energies are from the valence-band top, and states are counted down to −12 eV. A shell may have gaps between its marks, so its centre is a mean and needn't be a level. Weight in a distant band can pull a mark far out, and the centre too.", "The U lowers the filled states of the shell that it acts on and raises the empty ones, so these figures depend on its size.", "The shares of the highest filled and the lowest empty state are means over any states that are degenerate with them. Those within 0.3 eV can differ, since a flatter band nearby can outweigh that state.", "The rest of the states lies in shells that aren't named, such as most elements' outer s, or in no orbital, as between the atoms. Most metals' empty p shells aren't projected on, so their neighbours' counts and shares take in part of that weight.", "The remaining notes are on the crystal's structure and ground state.", "In our tests on oxides, the gap in r²SCAN with a U missed measured ones by 0.5 eV on average, and was about as often too wide as too narrow.", "r²SCAN+U can choose the wrong magnetic order, or give one to a crystal that really has none."], "caution": "Some of these results are doubtful; see the notes after them.", "values": {"filled_shells": {"Ni 3d": {"electrons_per_atom": 8.2, "centre_eV": -2.48, "lower_mark_eV": -5.4, "upper_mark_eV": -0.9}, "Co 3d": {"electrons_per_atom": 7.1, "centre_eV": -2.09, "lower_mark_eV": -5.1, "upper_mark_eV": 0.0}, "P 3p": {"electrons_per_atom": 1.1, "centre_eV": -6.48, "lower_mark_eV": -10.4, "upper_mark_eV": -2.4}, "O 2p": {"electrons_per_atom": 5.0, "centre_eV": -3.85, "lower_mark_eV": -7.8, "upper_mark_eV": -1.3}}, "shares_within_0.3_eV_of_the_valence_band_top_percent": {"Co 3d": 78, "O 2p": 19, "P 3p": 1, "Ni 3d": 1, "the rest": 1}, "shares_within_0.3_eV_of_the_conduction_band_bottom_percent": {"Co 3d": 94, "O 2p": 2, "Ni 3d": 2, "P 3p": 1, "the rest": 2}, "shares_of_the_highest_filled_state_percent": {"Co 3d": 76, "O 2p": 21, "P 3p": 1, "the rest": 1}, "shares_of_the_lowest_empty_state_percent": {"Co 3d": 91, "Ni 3d": 4, "O 2p": 2, "P 3p": 1, "the rest": 2}}, "structure": {"cell": {"a": 11.72, "b": 8.29, "c": 9.875, "beta": 118.26}, "sites": [["Ni", "4c", 0.25, 0.25, 0], ["Co", "4e", 0, 0.5549, 0.25], ["P", "8f", 0.0092, 0.2365, 0.4761], ["P", "8f", 0.1962, 0.0074, 0.697], ["O", "8f", 0.0346, 0.3802, 0.4079], ["O", "8f", 0.0503, 0.2547, 0.9181], ["O", "8f", 0.0766, 0.1105, 0.1561], ["O", "8f", 0.1424, 0.1409, 0.5646], ["O", "8f", 0.2025, 0.4162, 0.8249], ["O", "8f", 0.2343, 0.0773, 0.8491]], "relaxed_in": "r²SCAN+U (U = 2.4 eV on Ni and 2.3 eV on Co)", "starting_structure": "a calculated one from the Alexandria database"}, "ground_state": {"method": "r²SCAN+U", "program": "our DFT code", "energy_above_hull_meV_per_atom": 0, "magnetic_order": "antiferromagnetic"}, "notes_on_the_results": {"notes": ["What a shell has below the lowest energy that is counted, as in the 2s bands of N, O and F, is left out, so its count can be short. That limit may run through a band here, so the marks and centres of P 3p may depend on it.", "The remaining notes are on the crystal's structure and ground state.", "The electrons with a U may settle in several states, and this is the lowest that a search found in this cell."]}, "run_times": {"this_property": ["Our DFT code, r²SCAN+U single point with density of states (72 atoms, 3×3×3 k-mesh, 252-point k-mesh for the density of states, spin-polarised): 9.6 min on 16 vCPUs (AMD EPYC)."]}}